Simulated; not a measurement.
{"formula": "Y7Rh3", "space_group": "P6_3mc", "property": "surface energy and work function", "of": {"face": "(0 0 0 1)", "terminations": ["half a plane of Y, with 3 Y at 0.13 Å beneath it as cut", "half a plane of Y, with 3 Rh at 1.37 Å beneath it as cut"]}, "method": {"name": "r²SCAN on a slab", "program": "dft", "known_error": "In our r²SCAN tests on four faces of Fe and Ni, work functions were 0.25 to 1.0 eV too low, and Fe's mean surface energy matched measurement; other magnets' are untested."}, "notes": ["The slab was started in the crystal's magnetic order, and no other was tried at the face.", "The surface stress is rough: in our test on one face of a metal, it went from 0.8 to 1.9 N/m with the mesh and the thickness.", "The cut leaves half of one plane on each side, and a face that ends in a whole plane can have very different values.", "The cut breaks 14.4 Y–Y (3.42 to 3.67 Å) and 12.6 Y–Rh (2.81 to 3.48 Å) bonds per nm², for the two new faces together.", "The slab's two sides differ, so its energy and stress are their means, and any pair of numbers is in the order of the terminations.", "The slab is bare and stoichiometric. A learned potential (PET-OMat) chose its cut and starting positions, from which r²SCAN relaxed it, with its middle held. A reconstruction may have been missed, and no other thickness was tried.", "The remaining notes are on the crystal's structure and ground state.", "A real form can lie above another if it is made at high pressure or temperature. DFT can also misrank two forms, as r²SCAN puts rutile above anatase, and hcp Co above bcc."], "caution": "Some of these results are doubtful; see the notes after them.", "structure": {"cell": {"a": 9.823, "c": 6.229}, "sites": [["Y", "2b", "1/3", "2/3", 0], ["Y", "6c", 0.1246, 0.8754, 0.2037], ["Y", "6c", 0.4582, 0.5418, 0.5208], ["Rh", "6c", 0.1892, 0.8108, 0.7798]], "relaxed_in": "r²SCAN", "starting_structure": "a calculated one from the Materials Project", "slab": {"atoms": 80, "thickness_A": 12.5, "surface_cell": {"a": 9.82, "b": 17.01, "gamma": 90.0}}}, "values": {"mean_surface_energy_J_per_m2": 1.11, "work_function_eV": [2.95, 3.08], "mean_tensile_surface_stress_averaged_over_directions_N_per_m": 0.0, "outer_atoms_move_out_from_slab_middle_A": [{"Y": -0.33}, {"Y": -0.43}]}, "ground_state": {"method": "r²SCAN", "program": "dft", "energy_above_hull_meV_per_atom": 6, "magnetic_order": "ferromagnetic"}, "notes_on_the_results": {"notes": ["Relaxing forms new Y–Rh bonds of 2.76 Å in place of severed ones.", "It moves Rh atoms by up to 1.0 Å, so the values are of a face that has rearranged, and may no longer end as it was cut.", "Another cut of this face gives 1.07 J/m², as the mean of its two sides.", "The remaining notes are on the crystal's structure and ground state.", "The crystal lies 6 meV per atom above another structure of this formula, one built by analogy with a form of Pr₇Ru₃, in space group Pnma.", "DFT often gives a metal weak moments that the real one lacks, so this one's may not be real."]}, "run_times": {"this_property": ["The learned potential PET-OMat, first guess at the structure, which DFT may not use (20 atoms): 8 s on 4 vCPUs (AMD EPYC).", "The learned potential PET-OMat, screening and relaxations of candidate slabs, 3 runs (at most 96 atoms): from 59 s (1 face) to 6.2 min (11 faces) on 16 vCPUs (AMD EPYC), summing to 8.9 min.", "r²SCAN relaxation in a fixed cell, 3 runs (spin-polarised, cell with vacuum): from 9 s (40 atoms, 16 k-points, 5 steps) to 23 s (60 atoms, 16 k-points, 6 steps) on one H100 GPU, summing to 46 s.", "r²SCAN single point, 3 runs (spin-polarised): from 3.7 min (20 atoms, 432 k-points) to 8.1 min (40 atoms, 54 k-points, cell with vacuum) on 16 vCPUs, summing to 18 min.", "r²SCAN single point, 2 runs (spin-polarised): 8 s (40 atoms, 36 k-points, cell with vacuum) and 13 s (20 atoms, 468 k-points) on one H100 GPU.", "r²SCAN single point (60 atoms, 36 k-points, spin-polarised, cell with vacuum): 7.5 min on 32 vCPUs (AMD EPYC).", "r²SCAN relaxation in a fixed cell (80 atoms, 12 k-points, spin-polarised, cell with vacuum, 6 steps): 13 min on 32 vCPUs (AMD EPYC).", "r²SCAN relaxation in a fixed cell (60 atoms, 16 k-points, spin-polarised, cell with vacuum, 6 steps): 14 min on 16 vCPUs (AMD EPYC).", "r²SCAN single point, 3 runs (spin-polarised): from 4.3 min (40 atoms, 264 k-points) to 24 min (80 atoms, 24 k-points, cell with vacuum) on 16 vCPUs (AMD EPYC), summing to 46 min.", "Together these used 34 vCPU-hours and 67 s of an H100.", "These runs were for 5 cuts of its faces together."]}}